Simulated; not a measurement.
{"formula": "Ce5Pt2In4", "space_group": "Pbam", "property": "a calculation that gave no result", "of": {"calculation": "relaxation and ground state"}, "method": {"name": "r²SCAN", "program": "dft"}, "structure": {"cell": {"a": 8.209, "b": 18.579, "c": 3.819}, "sites": [["Ce", "2a", 0, 0, 0], ["Ce", "4g", 0.1216, 0.4179, 0], ["Ce", "4g", 0.2426, 0.2225, 0], ["Pt", "4h", 0.0198, 0.3047, 0.5], ["In", "4h", 0.0669, 0.85, 0.5], ["In", "4h", 0.2097, 0.5717, 0.5]], "relaxed_in": null, "starting_structure": "a measured one from the Crystallography Open Database"}, "notes_on_the_results": {"notes": ["It was stopped before it finished."]}, "run_times": {"relaxation_and_ground_state": ["r²SCAN single point, with its SCF unconverged, 2 runs (22 atoms, spin-polarised): 11 min (20 k-points) and 11 min (16 k-points) on 4 vCPUs (AMD EPYC).", "r²SCAN single point, with its SCF unconverged, 8 runs (spin-polarised): from 5.9 min (22 atoms, 100 k-points, light settings) to 15 min (22 atoms, 160 k-points) on 16 vCPUs (AMD EPYC), summing to 93 min.", "r²SCAN single point, 60 runs (spin-polarised): from 7.6 min to 85 min (both of those: 22 atoms, 100 k-points, light settings) on 16 vCPUs (AMD EPYC), summing to 50 h.", "r²SCAN single point, 7 runs (spin-polarised): from 23 min (44 atoms, 48 k-points, light settings) to 39 min (22 atoms, 160 k-points) on 32 vCPUs (AMD EPYC), summing to 3.6 h.", "r²SCAN relaxation, with its SCF unconverged, 3 runs (22 atoms, spin-polarised): from 4.6 min (30 k-points) to 16 min (160 k-points) on 16 vCPUs, summing to 29 min.", "r²SCAN relaxation, 2 runs (22 atoms, spin-polarised): 20 min (60 k-points, 6 steps) and 30 min (30 k-points, 4 steps) on 16 vCPUs (AMD EPYC).", "r²SCAN relaxation (22 atoms, 80 k-points, spin-polarised, 7 steps): 29 min on 32 vCPUs (AMD EPYC).", "r²SCAN single point (22 atoms, 100 k-points, light settings): 15 s on 16 vCPUs (AMD EPYC).", "Together these used 980 vCPU-hours."]}}